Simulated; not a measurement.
{"formula": "C12H20O5", "space_group": "C2", "property": "effective masses", "method": {"name": "r²SCAN+rVV10 without spin–orbit coupling or phonons, as the bare bands' conductivity masses, averaged over each edge's carriers at 300 K", "program": "The DFT code and BoltzTraP2 26.3.1"}, "notes": ["A carrier's mass is the harmonic mean over directions.", "The distance to the next band is the least at one k-point, among the states within 0.1 eV of the edge.", "Values are capped at 50 mₑ. A heavier mass is only rough, and the interpolation's noise can make it far too light.", "Coordinates of k are in the reciprocal axes of the conventional cell.", "The remaining notes are on the crystal's structure and ground state.", "In a crystal of molecules, the gap in r²SCAN+rVV10 was typically 35 to 45% narrower than by G₀W₀ in our tests."], "caution": "Some of these results are doubtful; see the notes after them.", "values": {"electron_mass_mₑ": 6.6, "electron_masses_by_direction_mₑ": {"at 7° from the normal to the ab plane": 3.6, "along b": 6.2, "at 7° from a": "over 50"}, "electron_density_of_states_mass_mₑ": 6.8, "effective_density_of_conduction_states_at_300_K_per_cm3": 4.5e+20, "conduction_bottom_at": "zone-boundary point k = (1, 0, 0)", "distance_to_the_next_conduction_band_eV": 0.01, "hole_mass_mₑ": 4.8, "hole_masses_by_direction_mₑ": {"along a": 1.9, "along b": 15, "normal to the ab plane": 45}, "hole_density_of_states_mass_mₑ": 4.8, "effective_density_of_valence_states_at_300_K_per_cm3": 2.7e+20, "valence_top_at": "Γ", "distance_to_the_next_valence_band_eV": 0.2}, "structure": {"cell": {"a": 16.637, "b": 4.856, "c": 15.941, "beta": 113.89}, "sites": [["C", "4c", 0.0652, 0, 0.2506], ["C", "4c", 0.1059, 0.3623, 0.6697], ["C", "4c", 0.1042, 0.9347, 0.1809], ["C", "4c", 0.1218, 0.443, 0.8328], ["C", "4c", 0.1167, 0.8721, 0.3451], ["C", "4c", 0.1294, 0.5237, 0.992], ["C", "4c", 0.1341, 0.4412, 0.5921], ["C", "4c", 0.1568, 0.5111, 0.7611], ["C", "4c", 0.1694, 0.59, 0.9238], ["C", "4c", 0.1901, 0.0838, 0.2037], ["C", "4c", 0.208, 0.9842, 0.387], ["C", "4c", 0.2243, 0.3357, 0.6116], ["H", "4c", 0.0015, 0.6058, 0.6213], ["H", "4c", -0.0025, 0.9243, 0.2248], ["H", "4c", 0.0519, 0.4942, 0.805], ["H", "4c", 0.0617, 0.5994, 0.9675], ["H", "4c", 0.0444, 0.101, 0.3925], ["H", "4c", 0.0627, 0.223, 0.2583], ["H", "4c", 0.0588, 1.0087, 0.1133], ["H", "4c", 0.0866, 0.3353, 0.5311], ["H", "4c", 0.1096, 0.7814, 0.517], ["H", "4c", 0.1153, 0.1402, 0.6809], ["H", "4c", 0.1263, 0.2195, 0.8439], ["H", "4c", 0.1138, 0.7139, 0.1766], ["H", "4c", 0.1198, 0.6486, 0.3376], ["H", "4c", 0.1671, 0.6126, 0.0595], ["H", "4c", 0.1273, 0.3008, 0.0014], ["H", "4c", 0.1571, 0.7333, 0.75], ["H", "4c", 0.1677, 0.8128, 0.9119], ["H", "4c", 0.2157, 0.2017, 0.405], ["H", "4c", 0.2389, 0.5321, 0.9525], ["H", "4c", 0.2341, 0.1203, 0.6322], ["O", "4c", 0.0143, 0.4128, 0.6402], ["O", "4c", 0.0683, 0.9129, 0.4017], ["O", "4c", 0.1241, 0.7301, 0.5807], ["O", "4c", 0.2003, 0.3282, 0.2189], ["O", "4c", 0.2463, 0.4116, 0.7953]], "relaxed_in": "r²SCAN+rVV10", "starting_structure": "a measured one from the Crystallography Open Database"}, "ground_state": {"method": "r²SCAN+rVV10", "program": "dft", "energy_above_hull_meV_per_atom": 158, "magnetic_order": "none"}, "notes_on_the_results": {"notes": ["Electrons, whose edge lies at the zone-boundary point k = (1, 0, 0): 3.58 mₑ at 7° from the normal to the ab plane, 6.16 along b and 110 at 7° from a, with a harmonic mean of 6.65. Their density-of-states mass, with all bands and valleys, is 6.84 mₑ. At the edge's own wavevector, the next band lies 0.26 eV higher. Among the states within 0.1 eV of the edge, that vertical distance falls to about 0.01 eV.", "HSE06 puts the conduction bottom at zone-boundary point k = (0, 0, 0.5), so the electrons' masses may differ from these.", "The remaining notes are on the crystal's structure and ground state.", "Its volume ends 6% smaller than in the measured structure from which it began. The calculation leaves out thermal and zero-point expansion."], "on_the_method": {"known_error": "We have no test on crystals of molecules or on bands as narrow as its electrons' and holes', whose masses depend strongly on the functional, and whose real carriers often hop as small polarons."}}, "run_times": {"this_property": ["r²SCAN+rVV10 single point with band energies, 5 runs (74 atoms, 25 k-points): from 35 s (bands at 90 k-points) to 2.2 min (bands at 320 k-points) on 16 vCPUs, summing to 7.8 min.", "BoltzTraP2, band interpolation and Boltzmann transport (74 atoms, 6 bands, 288 irreducible k-points): 3 s on 4 vCPUs (Intel Xeon).", "Together these used 2.1 vCPU-hours."]}}